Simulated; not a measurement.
{"material": "amorphous Hf₀.₉Tb₀.₁O₁.₉₅ on monolayer WSe₂", "family": "amorphous insulators on monolayer channels", "design": {"channel": "WSe2", "host": "Hf", "guest": "Tb", "share": 0.1, "nitrogen": 0}, "what": "one periodic stack of amorphous Hf₀.₉Tb₀.₁O₁.₉₅ and monolayer WSe₂, with two interfaces", "formula": "Hf36Tb4W12H8O82Se24", "method": "A stack is periodic, with one perfect trigonal prismatic sheet of 12 formula units between the two faces of a film of the insulator. The film was melted and quenched alone by the learned potential PET-MAD, with every mass set to 25 u, and four hydrogens on each face, which extra anions balance (two H₂O in an oxide). Restraints kept it within 21 Å, the anions apart, and each hydrogen on an anion near its face. That potential, with D3's dispersion, laid the sheet on the film and set the stack's height. Then r²SCAN+rVV10 relaxed its atoms for up to about eight steps at Γ, and r²SCAN at one other k-point lined up the sheet and the film's middle by the potentials at their atoms. The insulator's edges are medians over 6 cells of the glass alone, which PET-MAD quenched and r²SCAN relaxed. They are from PBE0 with 1/ε∞ of exact exchange, in one snapshot of PET-MAD's zero-point and 300 K vibrations. The sheet is cut from the 2H crystal, as r²SCAN+rVV10 relaxes that. Its edges are the free sheet's in HSE06, each moved as spin–orbit coupling moves r²SCAN's. The code is our DFT code, but for the crystal, the spin–orbit shifts and the glass's ε∞, which are VASP's.", "check_against_measurements": {"summary": "This method failed its check, against 20 barriers for holes by photoemission on MoS₂ and WS₂ of one or more layers. A change of insulator was 1.31 eV off (root mean square), where 0.5 was allowed and predicting no change gives 1.28. The values were 1.0 eV off, and the worst, one each of TiO₂ and ZnO, 2.5 eV. Three changes of channel on silica were 0.95 eV off, against 0.57. Six conduction edges by internal photoemission were from 0.4 eV too low to 1.4 eV too high. These figures are from before hydrogen was tethered to the anions in the melt. The channel's gap, which the barrier for electrons subtracts, is unchecked, as are the density, the permittivity and the bonds.", "properties": {}}, "known_limit": "Where our DFT code holds a lanthanide's 4f shell in the core, it uses pslibrary's PAW files with an added f projector. That projector was set by agreement with VASP, so a repeat in VASP isn't wholly independent.", "caveats": ["The barriers rest on the dipoles of the film's faces, which the potential and the assumed amount of hydrogen set, and the standard errors leave that out. The potential feels no long-range field, and nothing keeps a film unpolarised. So a stack's barriers are for the film's middle, between faces whose own can differ by 2 eV. An insulator that is grown on a sheet may meet it quite differently, and its screening of the sheet's gap isn't included.", "A stack has a gap if r²SCAN gives it over 0.3 eV at its one k-point. The others are averaged in, and the mean is unsound if they are the majority.", "The learned potential treated Tb as Y. DFT has Tb with its 4f shell in the core, so the edges leave out any 4f levels.", "By our own rule, a cell is partly crystallised if its cations' strongest Bragg peak is over half a perfect crystal's. Glassy ones have 0.15 to 0.4 of it, and some lie between.", "The hybrid's gaps of these glasses can miss those of real films by about 2 eV either way. Silica's is 9.9 eV against a measured 8.9 (Afanas'ev and Stesmans, 2000).", "The quick quench leaves defects in some films, such as molecules of water, or silicon with under four anions."], "this_stack": {"electron_barrier_ev": 1.753, "hole_barrier_ev": 2.474, "r2scan_gap_at_one_k_point_ev": 2.31}, "mean_of_all_stacks": {"electron_barrier_ev": 1.515, "hole_barrier_ev": 2.712, "percent_with_a_gap": 100.0}, "partly_crystallised": false, "strongest_bragg_peak_of_the_cations": 0.295, "closest_pair_across_without_hydrogen": {"atoms": "Se–O", "angstrom": 3.21}, "hydrogens_on_no_anion": 0, "oxygens_with_two_or_more_hydrogens": 1, "quench_ps": 13.8, "structure_from_learned_potential": {"lattice_angstrom": [[11.424, 0.0, 0.0], [-5.712, 9.894, 0.0], [0.0, 0.0, 25.701]], "sites_fractional": [["W", 0.1626, 0.6686, 0.0604], ["Se", 0.8294, 0.3352, 0.995], ["Se", 0.8294, 0.3356, 0.1223], ["W", 0.3294, 0.002, 0.0607], ["Se", 0.9973, 0.6698, 0.9952], ["Se", 0.9955, 0.6679, 0.1251], ["W", 0.162, 0.1679, 0.0603], ["Se", 0.8295, 0.8349, 0.9959], ["Se", 0.8298, 0.8356, 0.1256], ["W", 0.3278, 0.5012, 0.0608], ["Se", 0.9958, 0.1671, 0.9952], ["Se", 0.9958, 0.1692, 0.1249], ["W", 0.4964, 0.8366, 0.0611], ["Se", 0.1636, 0.5027, 0.9953], ["Se", 0.1613, 0.5012, 0.1251], ["W", 0.4959, 0.3347, 0.0603], ["Se", 0.1629, 0.0014, 0.9958], ["Se", 0.1627, 0.002, 0.1253], ["W", 0.6636, 0.6688, 0.061], ["Se", 0.329, 0.3351, 0.9958], ["Se", 0.3291, 0.335, 0.1247], ["W", 0.8293, 0.0018, 0.0605], ["Se", 0.4951, 0.6686, 0.9975], ["Se", 0.4958, 0.6684, 0.1254], ["W", 0.6614, 0.167, 0.0596], ["Se", 0.33, 0.8357, 0.9961], ["Se", 0.3289, 0.8352, 0.1255], ["W", 0.8299, 0.5035, 0.0595], ["Se", 0.4949, 0.1679, 0.9954], ["Se", 0.4969, 0.1689, 0.125], ["W", 0.9963, 0.8351, 0.0605], ["Se", 0.662, 0.5022, 0.9957], ["Se", 0.663, 0.5011, 0.1249], ["W", 0.9972, 0.3352, 0.0595], ["Se", 0.6626, 0.0006, 0.9955], ["Se", 0.6634, 0.0032, 0.1253], ["Hf", 0.9577, 0.4652, 0.407], ["O", 0.9593, 0.9527, 0.5559], ["O", 0.928, 0.4321, 0.6906], ["O", 0.0245, 0.9294, 0.7249], ["Hf", 0.5114, 0.6393, 0.8202], ["O", 0.3546, 0.4617, 0.8087], ["Hf", 0.5502, 0.9363, 0.5419], ["O", 0.6981, 0.9722, 0.4236], ["O", 0.0297, 0.407, 0.3405], ["Hf", 0.2581, 0.8206, 0.4421], ["O", 0.412, 0.3095, 0.4798], ["Hf", 0.7797, 0.7856, 0.5965], ["O", 0.0035, 0.6866, 0.7182], ["O", 0.156, 0.8531, 0.3826], ["O", 0.5103, 0.7852, 0.4896], ["Tb", 0.869, 0.7383, 0.7631], ["O", 0.8812, 0.8281, 0.8496], ["O", 0.6372, 0.1228, 0.5122], ["O", 0.2605, 0.4088, 0.6486], ["O", 0.9509, 0.0237, 0.3919], ["Hf", 0.6388, 0.3531, 0.3895], ["Hf", 0.349, 0.394, 0.4209], ["O", 0.235, 0.939, 0.6588], ["O", 0.7328, 0.7643, 0.4054], ["O", 0.9851, 0.2161, 0.6535], ["O", 0.8595, 0.1198, 0.321], ["O", 0.3449, 0.9911, 0.3189], ["O", 0.8641, 0.503, 0.58], ["O", 0.8149, 0.3566, 0.469], ["Hf", 0.4365, 0.1422, 0.4993], ["Hf", 0.0424, 0.2248, 0.3639], ["Hf", 0.3471, 0.8272, 0.7682], ["O", 0.4668, 0.504, 0.7067], ["O", 0.2465, 0.6955, 0.713], ["O", 0.6623, 0.4856, 0.449], ["O", 0.132, 0.1793, 0.7464], ["O", 0.2788, 0.0297, 0.4509], ["O", 0.1021, 0.2265, 0.5595], ["O", 0.588, 0.2595, 0.3151], ["O", 0.6485, 0.6799, 0.7702], ["O", 0.8339, 0.3272, 0.2437], ["O", 0.5098, 0.8019, 0.7921], ["O", 0.8736, 0.128, 0.5051], ["Hf", 0.1162, 0.937, 0.5982], ["O", 0.8225, 0.9265, 0.763], ["Tb", 0.0603, 0.5661, 0.7667], ["O", 0.4101, 0.6925, 0.5906], ["O", 0.1567, 0.8026, 0.5673], ["Hf", 0.6418, 0.8502, 0.7276], ["O", 0.8496, 0.8499, 0.2889], ["Hf", 0.7357, 0.1591, 0.4414], ["O", 0.9846, 0.6218, 0.4697], ["O", 0.1205, 0.5809, 0.6169], ["O", 0.6026, 0.3222, 0.5399], ["Hf", 0.2292, 0.552, 0.3437], ["O", 0.1895, 0.1155, 0.3402], ["O", 0.3691, 0.2389, 0.2421], ["O", 0.629, 0.5895, 0.5907], ["O", 0.1625, 0.1133, 0.6455], ["Hf", 0.1262, 0.0039, 0.4067], ["Hf", 0.791, 0.9212, 0.3435], ["O", 0.3953, 0.9384, 0.5016], ["O", 0.9803, 0.8621, 0.4527], ["O", 0.3098, 0.7001, 0.2918], ["O", 0.4632, 0.3534, 0.6279], ["O", 0.9318, 0.7584, 0.6218], ["Hf", 0.6288, 0.0881, 0.6642], ["Hf", 0.0587, 0.6072, 0.5433], ["O", 0.4981, 0.9086, 0.7032], ["Hf", 0.5486, 0.371, 0.6948], ["O", 0.1369, 0.4259, 0.7363], ["Hf", 0.9043, 0.0978, 0.5882], ["O", 0.8366, 0.5322, 0.3805], ["Hf", 0.0821, 0.4146, 0.6621], ["O", 0.6022, 0.2313, 0.6885], ["O", 0.156, 0.2143, 0.4346], ["O", 0.4916, 0.5696, 0.4667], ["O", 0.2236, 0.6951, 0.8167], ["O", 0.386, 0.4594, 0.5573], ["O", 0.2332, 0.4534, 0.4679], ["O", 0.7342, 0.5394, 0.6974], ["O", 0.2878, 0.1056, 0.5587], ["O", 0.7607, 0.697, 0.5103], ["Hf", 0.575, 0.4842, 0.5188], ["O", 0.9593, 0.2754, 0.4242], ["Hf", 0.7349, 0.2047, 0.2982], ["O", 0.3982, 0.5862, 0.3825], ["Hf", 0.3788, 0.1885, 0.3127], ["Hf", 0.2767, 0.2592, 0.5955], ["Tb", 0.8362, 0.9222, 0.4788], ["O", 0.7672, 0.1755, 0.6008], ["O", 0.8695, 0.9569, 0.6443], ["O", 0.2316, 0.6712, 0.5008], ["Hf", 0.4452, 0.8781, 0.3176], ["O", 0.0042, 0.4017, 0.5343], ["Hf", 0.4665, 0.5651, 0.6323], ["O", 0.7721, 0.2765, 0.3741], ["Hf", 0.7798, 0.3189, 0.5466], ["Hf", 0.3631, 0.6045, 0.5168], ["O", 0.7162, 0.9131, 0.5597], ["Hf", 0.9524, 0.0616, 0.7111], ["Hf", 0.2833, 0.3733, 0.7411], ["O", 0.6162, 0.6705, 0.8849], ["O", 0.3784, 0.2513, 0.7342], ["O", 0.7557, 0.0554, 0.7067], ["O", 0.4555, 0.3385, 0.3703], ["Hf", 0.8418, 0.6641, 0.4424], ["Hf", 0.5464, 0.7515, 0.4147], ["O", 0.41, 0.8414, 0.397], ["O", 0.5599, 0.1816, 0.4304], ["O", 0.2307, 0.3697, 0.35], ["O", 0.9031, 0.5926, 0.8126], ["Hf", 0.067, 0.2895, 0.4922], ["O", 0.1553, 0.6159, 0.4003], ["O", 0.5885, 0.8272, 0.3376], ["O", 0.3002, 0.9714, 0.7679], ["Tb", 0.2996, 0.7919, 0.6377], ["O", 0.5903, 0.0266, 0.2768], ["O", 0.4913, 0.9778, 0.6071], ["O", 0.6266, 0.7511, 0.6598], ["Hf", 0.2237, 0.0488, 0.72], ["Hf", 0.8985, 0.5768, 0.6595], ["H", 0.2589, 0.9313, 0.3411], ["H", 0.8617, 0.8031, 0.2606], ["H", 0.3024, 0.2353, 0.2185], ["H", 0.8406, 0.3493, 0.2074], ["H", 0.7975, 0.7723, 0.8692], ["H", 0.5876, 0.6603, 0.9208], ["H", 0.8686, 0.8999, 0.8352], ["H", 0.9055, 0.6002, 0.8499]]}, "structure_after_r2scan": {"lattice_angstrom": [[11.424, 0.0, 0.0], [-5.712, 9.894, 0.0], [0.0, 0.0, 25.701]], "sites_fractional": [["W", 0.0912, 0.6692, 0.0639], ["Se", 0.7584, 0.3365, 0.9986], ["Se", 0.7564, 0.3363, 0.1269], ["W", 0.2579, 0.0027, 0.0637], ["Se", 0.9256, 0.6708, 0.9986], ["Se", 0.9246, 0.6694, 0.1289], ["W", 0.0907, 0.1688, 0.0641], ["Se", 0.7586, 0.8369, 0.9993], ["Se", 0.758, 0.8365, 0.1292], ["W", 0.258, 0.5032, 0.0642], ["Se", 0.9249, 0.1693, 0.9989], ["Se", 0.9246, 0.1698, 0.1292], ["W", 0.4249, 0.8362, 0.064], ["Se", 0.0921, 0.5031, 0.9988], ["Se", 0.091, 0.5027, 0.1292], ["W", 0.4246, 0.3351, 0.0639], ["Se", 0.0911, 0.0028, 0.9989], ["Se", 0.0917, 0.0027, 0.1292], ["W", 0.5912, 0.6697, 0.0641], ["Se", 0.2575, 0.3359, 0.9993], ["Se", 0.2581, 0.3358, 0.1289], ["W", 0.7582, 0.0033, 0.0641], ["Se", 0.4244, 0.6693, 0.9991], ["Se", 0.4249, 0.6699, 0.1292], ["W", 0.59, 0.1682, 0.0631], ["Se", 0.2581, 0.8358, 0.9989], ["Se", 0.2581, 0.8361, 0.1289], ["W", 0.7586, 0.5045, 0.0633], ["Se", 0.4237, 0.1688, 0.9984], ["Se", 0.425, 0.1685, 0.1286], ["W", 0.925, 0.8365, 0.0641], ["Se", 0.5905, 0.5023, 0.9993], ["Se", 0.5914, 0.5026, 0.1289], ["W", 0.9256, 0.3363, 0.0636], ["Se", 0.5913, 0.0019, 0.9986], ["Se", 0.5913, 0.0034, 0.1289], ["Hf", 0.9791, 0.4639, 0.4064], ["O", 0.9792, 0.9537, 0.5545], ["O", 0.9526, 0.4402, 0.6844], ["O", 0.0397, 0.9287, 0.7237], ["Hf", 0.5214, 0.6414, 0.8208], ["O", 0.3704, 0.4651, 0.8055], ["Hf", 0.5655, 0.9287, 0.5425], ["O", 0.7225, 0.973, 0.4178], ["O", 0.0493, 0.4052, 0.339], ["Hf", 0.2807, 0.8212, 0.4401], ["O", 0.4313, 0.3091, 0.4806], ["Hf", 0.7981, 0.7873, 0.5953], ["O", 0.019, 0.6875, 0.7158], ["O", 0.1748, 0.8505, 0.3813], ["O", 0.5356, 0.7882, 0.486], ["Tb", 0.8795, 0.7355, 0.7618], ["O", 0.8882, 0.823, 0.8491], ["O", 0.6592, 0.1177, 0.512], ["O", 0.2825, 0.4077, 0.6479], ["O", 0.9719, 0.0233, 0.3921], ["Hf", 0.6612, 0.3501, 0.3898], ["Hf", 0.3688, 0.3923, 0.4206], ["O", 0.2514, 0.9389, 0.658], ["O", 0.7541, 0.7619, 0.4042], ["O", 0.0053, 0.2164, 0.6522], ["O", 0.8847, 0.1189, 0.3183], ["O", 0.37, 0.9938, 0.3162], ["O", 0.8896, 0.5044, 0.579], ["O", 0.8314, 0.354, 0.467], ["Hf", 0.4572, 0.1397, 0.499], ["Hf", 0.0633, 0.2234, 0.3629], ["Hf", 0.362, 0.828, 0.7664], ["O", 0.4869, 0.5052, 0.7048], ["O", 0.2622, 0.6957, 0.711], ["O", 0.684, 0.4831, 0.4491], ["O", 0.1493, 0.1797, 0.7451], ["O", 0.3011, 0.0294, 0.4495], ["O", 0.1229, 0.2282, 0.5587], ["O", 0.6118, 0.2603, 0.3142], ["O", 0.6575, 0.6807, 0.7704], ["O", 0.8615, 0.3269, 0.2417], ["O", 0.525, 0.8065, 0.7919], ["O", 0.8935, 0.127, 0.5029], ["Hf", 0.1349, 0.9379, 0.5968], ["O", 0.8381, 0.9267, 0.7626], ["Tb", 0.075, 0.5637, 0.7639], ["O", 0.4456, 0.709, 0.5861], ["O", 0.172, 0.7983, 0.5678], ["Hf", 0.6568, 0.8511, 0.7277], ["O", 0.885, 0.8471, 0.2938], ["Hf", 0.7571, 0.1554, 0.4414], ["O", 0.0058, 0.6188, 0.4679], ["O", 0.1632, 0.5772, 0.6092], ["O", 0.6241, 0.3212, 0.539], ["Hf", 0.2484, 0.5505, 0.3418], ["O", 0.2139, 0.1146, 0.34], ["O", 0.3902, 0.2599, 0.245], ["O", 0.6505, 0.5893, 0.5909], ["O", 0.1818, 0.1144, 0.6438], ["Hf", 0.1467, 0.0008, 0.4059], ["Hf", 0.8136, 0.9218, 0.343], ["O", 0.4141, 0.9366, 0.5014], ["O", 0.0012, 0.8596, 0.4526], ["O", 0.3318, 0.7003, 0.2905], ["O", 0.4844, 0.353, 0.6262], ["O", 0.9489, 0.76, 0.6208], ["Hf", 0.6489, 0.0909, 0.6628], ["Hf", 0.0825, 0.6053, 0.5416], ["O", 0.5147, 0.9098, 0.7018], ["Hf", 0.5648, 0.3699, 0.694], ["O", 0.1541, 0.4256, 0.7333], ["Hf", 0.9246, 0.0989, 0.5869], ["O", 0.8575, 0.5307, 0.3796], ["Hf", 0.1038, 0.4152, 0.6586], ["O", 0.6261, 0.2361, 0.6876], ["O", 0.1777, 0.2139, 0.4336], ["O", 0.5128, 0.5683, 0.4652], ["O", 0.239, 0.6947, 0.8144], ["O", 0.4076, 0.4636, 0.5569], ["O", 0.2549, 0.4524, 0.4679], ["O", 0.7494, 0.5418, 0.6982], ["O", 0.3063, 0.1036, 0.5576], ["O", 0.7798, 0.6952, 0.5097], ["Hf", 0.5958, 0.4833, 0.5183], ["O", 0.9816, 0.2757, 0.4231], ["Hf", 0.7601, 0.2057, 0.2975], ["O", 0.4158, 0.5847, 0.3815], ["Hf", 0.4028, 0.1931, 0.3126], ["Hf", 0.2978, 0.2596, 0.594], ["Tb", 0.8539, 0.9187, 0.4774], ["O", 0.7895, 0.1783, 0.6004], ["O", 0.8896, 0.9584, 0.6428], ["O", 0.2555, 0.6735, 0.4983], ["Hf", 0.4686, 0.8771, 0.3161], ["O", 0.0211, 0.3987, 0.5305], ["Hf", 0.4886, 0.5685, 0.6309], ["O", 0.7928, 0.2722, 0.3735], ["Hf", 0.801, 0.3185, 0.5452], ["Hf", 0.3868, 0.6074, 0.5146], ["O", 0.7371, 0.9153, 0.5587], ["Hf", 0.969, 0.0613, 0.7102], ["Hf", 0.3004, 0.3736, 0.738], ["O", 0.6231, 0.6679, 0.8862], ["O", 0.3948, 0.2505, 0.7323], ["O", 0.7731, 0.0554, 0.7055], ["O", 0.4774, 0.336, 0.3713], ["Hf", 0.8626, 0.662, 0.4416], ["Hf", 0.5675, 0.7488, 0.4118], ["O", 0.4334, 0.8437, 0.3948], ["O", 0.5795, 0.178, 0.4304], ["O", 0.2516, 0.3682, 0.349], ["O", 0.9131, 0.5871, 0.8095], ["Hf", 0.0884, 0.2873, 0.4904], ["O", 0.1776, 0.6149, 0.3989], ["O", 0.6103, 0.8227, 0.3347], ["O", 0.3158, 0.9726, 0.7672], ["Tb", 0.3197, 0.7946, 0.6357], ["O", 0.6158, 0.029, 0.2768], ["O", 0.5114, 0.9842, 0.6061], ["O", 0.6464, 0.7535, 0.6594], ["Hf", 0.2385, 0.0479, 0.7187], ["Hf", 0.9097, 0.5796, 0.6582], ["H", 0.2836, 0.9349, 0.3363], ["H", 0.9151, 0.7866, 0.2826], ["H", 0.323, 0.274, 0.2284], ["H", 0.8357, 0.3497, 0.2093], ["H", 0.8052, 0.7684, 0.8692], ["H", 0.6032, 0.6188, 0.9185], ["H", 0.8763, 0.8953, 0.8347], ["H", 0.9088, 0.5872, 0.8468]]}, "definitions": "The barrier for holes is the channel's valence edge less the insulator's, and that for electrons is the insulator's conduction edge less the channel's. By our own rule, the glass's valence edge passes over one filled level for every 20 anions, which in oxides usually puts it 0.2 to 0.7 eV under the highest, and with nitrogen can put it further. Its conduction edge passes over up to as many empty levels that are spread over fewer than ten atoms.", "run_times": ["r²SCAN and HSE06 on the channel in our DFT code, 2 runs (3 to 12 atoms): 24 to 45 s each on 16 vCPUs (AMD EPYC, Intel Xeon).", "melt, quench and vibrations of the glass with PET-MAD, 6 runs (106 atoms): 984 to 2,112 s each on 4 vCPUs (AMD EPYC, Intel Xeon).", "r²SCAN relaxation of the glass in our DFT code, 6 runs (106 atoms): 110 to 734 s each on 16 vCPUs (AMD EPYC).", "levels of the glass in our DFT code, once with HSE06 and twice with dielectric-dependent PBE0, 6 runs (106 atoms): 487 to 1,004 s each on 16 vCPUs (AMD EPYC, Intel Xeon).", "melt and quench of the film with PET-MAD, 16 runs (130 atoms): 1,144 to 5,688 s each on 4 vCPUs (AMD EPYC, Intel Xeon).", "relaxation of the sheet on the film with PET-MAD and D3, 16 runs (166 atoms): 250 to 602 s each on 4 vCPUs (AMD EPYC, Intel Xeon).", "r²SCAN+rVV10 relaxation of the stack in our DFT code, 16 runs (166 atoms): 117 to 175 s each on 16 vCPUs (AMD EPYC, Intel Xeon)."]}